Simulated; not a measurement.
{"formula": "RbFe2AuBr8", "space_group": "P-1", "property": "refractive index and optical absorption", "method": {"name": "r²SCAN+U+rVV10 by independent particles, moved to HSE06's gap, without excitons, local fields, phonons or spin–orbit coupling", "program": "dft", "known_error": "We have no test on magnets, and in our tests on 54 other crystals with direct gaps over 1.2 eV, it missed the refractive index measured below the gap by 3% on average."}, "notes": ["Those differ slightly, which adds to the error of any difference between the runs, and can by itself fail a check.", "In a magnet one shift for all transitions is crude, and those within an ion's own shell, which colour many such crystals, are missing. If p, d or f levels of Au form a band edge, spin–orbit coupling mixes them, which can brighten a weak or forbidden transition, though not one that parity forbids, and can shrink the spread between polarisations.", "Spin–orbit coupling, which is left out, narrows the band gap by an estimated 0.12 eV, and may move the onsets by as much.", "The onsets share the error of HSE06's gap. In our tests on 44 magnetic insulators of 3d metals, HSE06 missed the measured gap, mostly an edge of absorption, by 0.7 eV on average, and was usually too wide.", "The remaining notes are on the crystal's structure and ground state.", "In our tests on five chlorides and bromides, the gap in r²SCAN with a U was up to 1.5 eV too narrow.", "With spin–orbit coupling a gap in r²SCAN+U+rVV10 is usually too narrow, so it needn't be nearer the real one than the gap without.", "r²SCAN+U+rVV10 can choose the wrong magnetic order, or give one to a crystal that really has none."], "structure": {"cell": {"a": 6.737, "b": 6.787, "c": 9.86, "alpha": 76.23, "beta": 78.42, "gamma": 60.56}, "sites": [["Rb", "1a", 0, 0, 0], ["Fe", "2i", 0.3087, 0.2393, 0.2443], ["Au", "1h", 0.5, 0.5, 0.5], ["Br", "2i", 0.0246, 0.797, 0.6843], ["Br", "2i", 0.2488, 0.5783, 0.3252], ["Br", "2i", 0.3393, 0.3342, 0.9986], ["Br", "2i", 0.3655, 0.0908, 0.6819]], "relaxed_in": "r²SCAN+U+rVV10 (U = 2.5 eV on Fe)", "starting_structure": "a calculated one from the Alexandria database"}, "values": {"refractive_index_at_long_wavelengths": 2.03, "electronic_permittivity": 4.11, "refractive_index_at_589_nm": 2.24, "refractive_index_at_589_nm_by_polarisation": {"at 36° from c": 2.18, "at 27° from b": 2.19, "at 14° from a": 2.35}, "birefringence_at_long_wavelengths": 0.105, "birefringence_at_589_nm": 0.167, "abbe_number": null, "onset_of_direct_absorption_at_1_per_μm_eV": 2.46, "onset_above_band_gap_eV": 0.12, "onset_of_direct_absorption_at_10_per_μm_eV": 2.55, "direct_absorption_at_589_nm_per_μm": 0, "efficiency_of_an_ideal_solar_cell_0.5_μm_thick_by_direct_absorption_percent": 12.8}, "ground_state": {"method": "r²SCAN+U+rVV10", "program": "dft", "energy_above_hull_meV_per_atom": 88, "magnetic_order": "antiferromagnetic"}, "notes_on_the_results": {"notes": ["Every transition is moved up by 0.82 eV, which makes the least direct gap 2.43 eV, as in HSE06. The band gap in HSE06 is 2.34 eV, and without phonons nothing is absorbed between the two.", "The transition across r²SCAN+U+rVV10's least direct gap is forbidden or nearly so: its Kane energy 2|p|²/m is under 0.01 eV. No transition at that point up to 3.0 eV higher has a mean Kane energy of 1 eV.", "Some polarisation reaches 1 per μm at 2.43 eV, and at 2.51 eV all of them do, a spread of 0.08 eV. The first polarisation lies at 26° from a and the last at 34° from c, 72° apart.", "Up to 9 eV, the mean ε₂, smoothed by 0.1 eV, has 6 peaks, of which the lowest in energy and the most prominent are 2.9 at 2.7 eV, 3.4 at 3.6 eV, 1.6 at 5.5 eV and 2.6 at 6.7 eV.", "The mean index rises by 0.6399 from 656 to 486 nm, for an Abbe number of 1.9, which doesn't count, since the crystal absorbs at or near those wavelengths.", "The mean indices, the absorption, its onsets and the efficiency are from n and k averaged over the three principal polarisations, whose permittivities are the eigenvalues of the complex tensor. The electronic permittivity is the mean of those eigenvalues in the static limit, and so needn't be the mean index squared.", "Sunlight (AM1.5G) offers 8.4 mA/cm² above the band gap of 2.34 eV, of which a film 500 nm thick on a mirror, with no reflection at its front, absorbs 6.8 by direct transitions. With only the radiative loss of a perfect absorber with that gap, a film's efficiency would be 12.8%.", "The remaining notes are on the crystal's structure and ground state.", "The crystal's relaxation began in space group C2/m with 12 atoms in the primitive cell, and didn't keep that symmetry."]}, "run_times": {"this_property": ["HSE06 single point with band energies (24 atoms, 12 k-points, bands at 7 k-points, spin-polarised): 3.7 min on 32 vCPUs (Intel Xeon).", "PBEsol+U single point (24 atoms, 6 k-points, spin-polarised): 23 s on 4 vCPUs (Intel Xeon).", "PBEsol+U single point (24 atoms, 6 k-points, spin-polarised): 7 s on 16 vCPUs (Intel Xeon).", "HSE06 single point with band energies, 2 runs (24 atoms, 12 k-points, bands at 7 k-points, spin-polarised): 11 to 20 min each on 32 vCPUs (Intel Xeon).", "PBEsol+U search for the lowest filling of the orbitals (24 atoms, 6 k-points, spin-polarised, light settings): 22 s on 4 vCPUs (Intel Xeon).", "r²SCAN+U+rVV10 single point with independent-particle optics, 2 runs (24 atoms, 72 k-points, spin-polarised): 4.6 min (1 k-point for the optics, 66 empty bands) and 59 min (151 empty bands, k·p interpolation between the k-points) on 16 vCPUs (Intel Xeon).", "Together these used 36 vCPU-hours."]}}